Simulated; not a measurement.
{"formula": "NiTiO3", "space_group": "P1", "property": "electric field gradients and quadrupole couplings", "method": {"name": "r²SCAN+U (U = 2.4 eV on Ni and 1.4 eV on Ti)", "program": "our DFT code", "known_error": "In our tests on 74 crystals, none a known magnet or with a U, 83 quadrupole couplings lay typically 10% from the measured ones, but small ones can be far off, and in four salts with nearly degenerate d orbitals Fe's Mössbauer splittings were mostly 1.6 to 3 times too large."}, "notes": ["The gradients are for atoms at rest. Vzz is the tensor's principal value of largest size. A coupling is the size of eQVzz/h, for the isotope's tabulated quadrupole moment Q (Stone, IAEA, INDC(NDS)-0833, 2021). A site's number counts its element's sites in the structure's order.", "The gradients are those of the magnetic state, whose order, uneven filling of the orbitals or slight distortion can give a site a gradient or an asymmetry that the structure's symmetry forbids. Where it makes a site's atoms differ, the largest is given. An NQR line leaves out the hyperfine field of that order, which would split it.", "The remaining notes are on the crystal's structure and ground state.", "In our tests on oxides of divalent Mn or Ni, the gap in r²SCAN with a U was mostly too narrow, by up to 1.8 eV.", "r²SCAN+U can choose the wrong magnetic order, or give one to a crystal that really has none."], "caution": "Some of these results are doubtful; see the notes after them.", "values": {"sites": {"Ni1": {"Vzz_1e21_V_per_m2": 0.38, "asymmetry": 0.69, "isotope": "61Ni", "quadrupole_coupling_size_MHz": 1.49, "highest_NQR_line_MHz": 0.804}, "Ni2": {"Vzz_1e21_V_per_m2": -0.73, "asymmetry": 0.16, "isotope": "61Ni", "quadrupole_coupling_size_MHz": 2.87, "highest_NQR_line_MHz": 1.44}, "Ni3": {"Vzz_1e21_V_per_m2": 2.59, "asymmetry": 0.4, "isotope": "61Ni", "quadrupole_coupling_size_MHz": 10.1, "highest_NQR_line_MHz": 5.2}, "Ni4": {"Vzz_1e21_V_per_m2": -2.02, "asymmetry": 0.59, "isotope": "61Ni", "quadrupole_coupling_size_MHz": 7.92, "highest_NQR_line_MHz": 4.18}, "Ni5": {"Vzz_1e21_V_per_m2": 0.3, "asymmetry": 0.06, "isotope": "61Ni", "quadrupole_coupling_size_MHz": 1.17, "highest_NQR_line_MHz": 0.587}, "Ni6": {"Vzz_1e21_V_per_m2": 3.49, "asymmetry": 0.46, "isotope": "61Ni", "quadrupole_coupling_size_MHz": 13.7, "highest_NQR_line_MHz": 7.08}, "Ni7": {"Vzz_1e21_V_per_m2": 0.43, "asymmetry": 0.55, "isotope": "61Ni", "quadrupole_coupling_size_MHz": 1.67, "highest_NQR_line_MHz": 0.877}, "Ni8": {"Vzz_1e21_V_per_m2": 0.48, "asymmetry": 1.0, "isotope": "61Ni", "quadrupole_coupling_size_MHz": 1.9, "highest_NQR_line_MHz": 1.1}, "Ni9": {"Vzz_1e21_V_per_m2": 0.171, "asymmetry": 0.29, "isotope": "61Ni", "quadrupole_coupling_size_MHz": 0.671, "highest_NQR_line_MHz": 0.34}, "Ni10": {"Vzz_1e21_V_per_m2": 0.37, "asymmetry": 0.7, "isotope": "61Ni", "quadrupole_coupling_size_MHz": 1.44, "highest_NQR_line_MHz": 0.775}, "Ni11": {"Vzz_1e21_V_per_m2": 0.28, "asymmetry": 0.17, "isotope": "61Ni", "quadrupole_coupling_size_MHz": 1.11, "highest_NQR_line_MHz": 0.556}, "Ni12": {"Vzz_1e21_V_per_m2": -3.24, "asymmetry": 0.78, "isotope": "61Ni", "quadrupole_coupling_size_MHz": 12.7, "highest_NQR_line_MHz": 6.96}, "Ti1": {"Vzz_1e21_V_per_m2": 3.21, "asymmetry": 0.42, "Vzz_axis": "at 61° to its shortest bond (to O)", "isotope": "49Ti", "quadrupole_coupling_size_MHz": 19.2, "highest_NQR_line_MHz": 4.03}, "Ti2": {"Vzz_1e21_V_per_m2": 3.02, "asymmetry": 0.28, "Vzz_axis": "at 55° to its shortest bond (to O)", "isotope": "49Ti", "quadrupole_coupling_size_MHz": 18.0, "highest_NQR_line_MHz": 3.83}, "Ti3": {"Vzz_1e21_V_per_m2": 2.91, "asymmetry": 0.41, "Vzz_axis": "at 65° to its shortest bond (to O)", "isotope": "49Ti", "quadrupole_coupling_size_MHz": 17.4, "highest_NQR_line_MHz": 3.66}, "Ti4": {"Vzz_1e21_V_per_m2": 3.21, "asymmetry": 0.43, "Vzz_axis": "at 61° to its shortest bond (to O)", "isotope": "49Ti", "quadrupole_coupling_size_MHz": 19.2, "highest_NQR_line_MHz": 4.03}, "Ti5": {"Vzz_1e21_V_per_m2": 3.52, "asymmetry": 0.38, "Vzz_axis": "at 74° to its shortest bond (to O)", "isotope": "49Ti", "quadrupole_coupling_size_MHz": 21.0, "highest_NQR_line_MHz": 4.44}, "Ti6": {"Vzz_1e21_V_per_m2": 2.9, "asymmetry": 0.39, "Vzz_axis": "at 65° to its shortest bond (to O)", "isotope": "49Ti", "quadrupole_coupling_size_MHz": 17.3, "highest_NQR_line_MHz": 3.65}, "Ti7": {"Vzz_1e21_V_per_m2": -2.44, "asymmetry": 0.31, "Vzz_axis": "at 17° to its shortest bond (to O)", "isotope": "49Ti", "quadrupole_coupling_size_MHz": 14.6, "highest_NQR_line_MHz": 3.1}, "Ti8": {"Vzz_1e21_V_per_m2": 3.08, "asymmetry": 0.62, "Vzz_axis": "at 60° to its shortest bond (to O)", "isotope": "49Ti", "quadrupole_coupling_size_MHz": 18.4, "highest_NQR_line_MHz": 3.78}, "Ti9": {"Vzz_1e21_V_per_m2": 1.36, "asymmetry": 0.58, "Vzz_axis": "at 45° to its shortest bond (to O)", "isotope": "49Ti", "quadrupole_coupling_size_MHz": 8.13, "highest_NQR_line_MHz": 1.68}, "Ti10": {"Vzz_1e21_V_per_m2": 3.06, "asymmetry": 0.53, "Vzz_axis": "at 61° to its shortest bond (to O)", "isotope": "49Ti", "quadrupole_coupling_size_MHz": 18.3, "highest_NQR_line_MHz": 3.81}, "Ti11": {"Vzz_1e21_V_per_m2": 2.71, "asymmetry": 0.75, "Vzz_axis": "at 64° to its shortest bond (to O)", "isotope": "49Ti", "quadrupole_coupling_size_MHz": 16.2, "highest_NQR_line_MHz": 3.26}, "Ti12": {"Vzz_1e21_V_per_m2": 2.82, "asymmetry": 0.34, "Vzz_axis": "at 65° to its shortest bond (to O)", "isotope": "49Ti", "quadrupole_coupling_size_MHz": 16.8, "highest_NQR_line_MHz": 3.56}, "O1": {"Vzz_1e21_V_per_m2": -3.27, "asymmetry": 0.56, "isotope": "17O", "quadrupole_coupling_size_MHz": 2.02, "highest_NQR_line_MHz": 0.576}, "O2": {"Vzz_1e21_V_per_m2": -2.95, "asymmetry": 0.72, "isotope": "17O", "quadrupole_coupling_size_MHz": 1.83, "highest_NQR_line_MHz": 0.507}, "O3": {"Vzz_1e21_V_per_m2": -2.74, "asymmetry": 0.82, "isotope": "17O", "quadrupole_coupling_size_MHz": 1.7, "highest_NQR_line_MHz": 0.462}, "O4": {"Vzz_1e21_V_per_m2": -3.43, "asymmetry": 0.68, "isotope": "17O", "quadrupole_coupling_size_MHz": 2.12, "highest_NQR_line_MHz": 0.592}, "O5": {"Vzz_1e21_V_per_m2": -3.24, "asymmetry": 0.73, "isotope": "17O", "quadrupole_coupling_size_MHz": 2.01, "highest_NQR_line_MHz": 0.555}, "O6": {"Vzz_1e21_V_per_m2": -3.16, "asymmetry": 0.59, "isotope": "17O", "quadrupole_coupling_size_MHz": 1.96, "highest_NQR_line_MHz": 0.554}, "O7": {"Vzz_1e21_V_per_m2": -2.83, "asymmetry": 0.68, "isotope": "17O", "quadrupole_coupling_size_MHz": 1.75, "highest_NQR_line_MHz": 0.488}, "O8": {"Vzz_1e21_V_per_m2": -3.75, "asymmetry": 0.52, "isotope": "17O", "quadrupole_coupling_size_MHz": 2.32, "highest_NQR_line_MHz": 0.663}, "O9": {"Vzz_1e21_V_per_m2": -3.45, "asymmetry": 0.63, "isotope": "17O", "quadrupole_coupling_size_MHz": 2.13, "highest_NQR_line_MHz": 0.6}, "O10": {"Vzz_1e21_V_per_m2": -3.11, "asymmetry": 0.59, "isotope": "17O", "quadrupole_coupling_size_MHz": 1.92, "highest_NQR_line_MHz": 0.545}, "O11": {"Vzz_1e21_V_per_m2": -3.08, "asymmetry": 0.54, "isotope": "17O", "quadrupole_coupling_size_MHz": 1.9, "highest_NQR_line_MHz": 0.543}, "O12": {"Vzz_1e21_V_per_m2": -3.27, "asymmetry": 0.56, "isotope": "17O", "quadrupole_coupling_size_MHz": 2.02, "highest_NQR_line_MHz": 0.576}, "O13": {"Vzz_1e21_V_per_m2": -2.96, "asymmetry": 0.76, "isotope": "17O", "quadrupole_coupling_size_MHz": 1.83, "highest_NQR_line_MHz": 0.504}, "O14": {"Vzz_1e21_V_per_m2": -2.96, "asymmetry": 0.72, "isotope": "17O", "quadrupole_coupling_size_MHz": 1.83, "highest_NQR_line_MHz": 0.508}, "O15": {"Vzz_1e21_V_per_m2": -3.24, "asymmetry": 0.73, "isotope": "17O", "quadrupole_coupling_size_MHz": 2.01, "highest_NQR_line_MHz": 0.556}, "O16": {"Vzz_1e21_V_per_m2": -3.33, "asymmetry": 0.38, "isotope": "17O", "quadrupole_coupling_size_MHz": 2.06, "highest_NQR_line_MHz": 0.602}, "O17": {"Vzz_1e21_V_per_m2": -3.51, "asymmetry": 0.17, "isotope": "17O", "quadrupole_coupling_size_MHz": 2.18, "highest_NQR_line_MHz": 0.649}, "O18": {"Vzz_1e21_V_per_m2": -3.01, "asymmetry": 0.68, "isotope": "17O", "quadrupole_coupling_size_MHz": 1.86, "highest_NQR_line_MHz": 0.519}, "O19": {"Vzz_1e21_V_per_m2": -2.79, "asymmetry": 0.66, "isotope": "17O", "quadrupole_coupling_size_MHz": 1.73, "highest_NQR_line_MHz": 0.483}, "O20": {"Vzz_1e21_V_per_m2": 2.27, "asymmetry": 0.65, "isotope": "17O", "quadrupole_coupling_size_MHz": 1.4, "highest_NQR_line_MHz": 0.393}, "O21": {"Vzz_1e21_V_per_m2": -3.46, "asymmetry": 0.63, "isotope": "17O", "quadrupole_coupling_size_MHz": 2.14, "highest_NQR_line_MHz": 0.604}, "O22": {"Vzz_1e21_V_per_m2": -3.3, "asymmetry": 0.53, "isotope": "17O", "quadrupole_coupling_size_MHz": 2.04, "highest_NQR_line_MHz": 0.584}, "O23": {"Vzz_1e21_V_per_m2": -3.07, "asymmetry": 0.55, "isotope": "17O", "quadrupole_coupling_size_MHz": 1.9, "highest_NQR_line_MHz": 0.541}, "O24": {"Vzz_1e21_V_per_m2": -3.22, "asymmetry": 0.56, "isotope": "17O", "quadrupole_coupling_size_MHz": 1.99, "highest_NQR_line_MHz": 0.567}, "O25": {"Vzz_1e21_V_per_m2": -3.25, "asymmetry": 0.6, "isotope": "17O", "quadrupole_coupling_size_MHz": 2.01, "highest_NQR_line_MHz": 0.568}, "O26": {"Vzz_1e21_V_per_m2": -3.02, "asymmetry": 0.75, "isotope": "17O", "quadrupole_coupling_size_MHz": 1.87, "highest_NQR_line_MHz": 0.514}, "O27": {"Vzz_1e21_V_per_m2": -2.99, "asymmetry": 0.68, "isotope": "17O", "quadrupole_coupling_size_MHz": 1.85, "highest_NQR_line_MHz": 0.516}, "O28": {"Vzz_1e21_V_per_m2": -3.08, "asymmetry": 0.66, "isotope": "17O", "quadrupole_coupling_size_MHz": 1.91, "highest_NQR_line_MHz": 0.535}, "O29": {"Vzz_1e21_V_per_m2": -3.21, "asymmetry": 0.76, "isotope": "17O", "quadrupole_coupling_size_MHz": 1.99, "highest_NQR_line_MHz": 0.546}, "O30": {"Vzz_1e21_V_per_m2": -3.96, "asymmetry": 0.28, "isotope": "17O", "quadrupole_coupling_size_MHz": 2.45, "highest_NQR_line_MHz": 0.724}, "O31": {"Vzz_1e21_V_per_m2": -2.81, "asymmetry": 0.65, "isotope": "17O", "quadrupole_coupling_size_MHz": 1.74, "highest_NQR_line_MHz": 0.487}, "O32": {"Vzz_1e21_V_per_m2": -3.2, "asymmetry": 0.34, "isotope": "17O", "quadrupole_coupling_size_MHz": 1.98, "highest_NQR_line_MHz": 0.581}, "O33": {"Vzz_1e21_V_per_m2": -3.45, "asymmetry": 0.63, "isotope": "17O", "quadrupole_coupling_size_MHz": 2.14, "highest_NQR_line_MHz": 0.602}, "O34": {"Vzz_1e21_V_per_m2": -2.46, "asymmetry": 0.28, "isotope": "17O", "quadrupole_coupling_size_MHz": 1.52, "highest_NQR_line_MHz": 0.45}, "O35": {"Vzz_1e21_V_per_m2": -3.07, "asymmetry": 0.56, "isotope": "17O", "quadrupole_coupling_size_MHz": 1.9, "highest_NQR_line_MHz": 0.541}, "O36": {"Vzz_1e21_V_per_m2": -4.52, "asymmetry": 0.44, "isotope": "17O", "quadrupole_coupling_size_MHz": 2.8, "highest_NQR_line_MHz": 0.81}}}, "structure": {"cell": {"a": 5.041, "b": 5.443, "c": 25.07, "alpha": 93.48, "beta": 90.1, "gamma": 117.5}, "sites": [["Ni", "1a", 0, 0, 0], ["Ni", "1a", 0.0044, 1.002, 0.5001], ["Ni", "1a", 0.0103, 0.0092, 0.7517], ["Ni", "1a", 0.0697, 0.1331, 0.6164], ["Ni", "1a", 0.0649, 0.1305, 0.1172], ["Ni", "1a", 0.3291, 0.6603, 0.8363], ["Ni", "1a", 0.3347, 0.6657, 0.3337], ["Ni", "1a", 0.396, 0.7965, 0.951], ["Ni", "1a", 0.3996, 0.7969, 0.4507], ["Ni", "1a", 0.6666, 0.3324, 0.1672], ["Ni", "1a", 0.733, 0.4639, 0.2838], ["Ni", "1a", 0.7423, 0.4675, 0.7878], ["Ti", "1a", 0.0071, 0.0125, 0.249], ["Ti", "1a", 0.0521, 0.1137, 0.8657], ["Ti", "1a", 0.0591, 0.1141, 0.3675], ["Ti", "1a", 0.3393, 0.6795, 0.0826], ["Ti", "1a", 0.348, 0.6889, 0.5833], ["Ti", "1a", 0.3909, 0.781, 0.201], ["Ti", "1a", 0.4213, 0.8006, 0.7062], ["Ti", "1a", 0.6689, 0.3428, 0.9168], ["Ti", "1a", 0.6838, 0.344, 0.6707], ["Ti", "1a", 0.6753, 0.3446, 0.4153], ["Ti", "1a", 0.7239, 0.4518, 0.5331], ["Ti", "1a", 0.723, 0.4485, 0.0348], ["O", "1a", 0.002, 0.283, 0.3], ["O", "1a", 0.0654, 0.8432, 0.3203], ["O", "1a", 0.0712, 0.8417, 0.8195], ["O", "1a", 0.0762, 0.4875, 0.9034], ["O", "1a", 0.081, 0.4895, 0.4017], ["O", "1a", 0.1723, 0.7277, 0.521], ["O", "1a", 0.1699, 0.7292, 0.0214], ["O", "1a", 0.2282, 0.0704, 0.9309], ["O", "1a", 0.2314, 0.0698, 0.4311], ["O", "1a", 0.3216, 0.3128, 0.5501], ["O", "1a", 0.3176, 0.3087, 0.0514], ["O", "1a", 0.3341, 0.9499, 0.1335], ["O", "1a", 0.3445, 0.9644, 0.6299], ["O", "1a", 0.3974, 0.5102, 0.1538], ["O", "1a", 0.4128, 0.1562, 0.2352], ["O", "1a", 0.4224, 0.5147, 0.6527], ["O", "1a", 0.4447, 0.1663, 0.73], ["O", "1a", 0.506, 0.3958, 0.8546], ["O", "1a", 0.506, 0.3952, 0.3542], ["O", "1a", 0.5525, 0.723, 0.7647], ["O", "1a", 0.5635, 0.7366, 0.2648], ["O", "1a", 0.6513, 0.9717, 0.8849], ["O", "1a", 0.6539, 0.9751, 0.3845], ["O", "1a", 0.6702, 0.6168, 0.4662], ["O", "1a", 0.6662, 0.616, 0.9671], ["O", "1a", 0.7323, 0.1784, 0.4869], ["O", "1a", 0.7282, 0.1762, 0.9875], ["O", "1a", 0.7488, 0.8282, 0.5671], ["O", "1a", 0.7448, 0.8229, 0.0687], ["O", "1a", 0.8297, 0.0718, 0.6824], ["O", "1a", 0.8381, 0.062, 0.1877], ["O", "1a", 0.893, 0.41, 0.5999], ["O", "1a", 0.8955, 0.4033, 0.0983], ["O", "1a", 0.9869, 0.6321, 0.7106], ["O", "1a", 0.9858, 0.6418, 0.2179], ["O", "1a", 0.9995, 0.2941, 0.8026]], "relaxed_in": "r²SCAN+U (U = 2.4 eV on Ni and 1.4 eV on Ti)", "starting_structure": "a calculated one from the Materials Project"}, "ground_state": {"method": "r²SCAN+U", "program": "our DFT code", "energy_above_hull_meV_per_atom": 15, "magnetic_order": "ferrimagnetic", "kind_of_order_is_decided_in_this_method": false}, "notes_on_the_results": {"notes": ["The gradient at Ni1, Ni2, Ni3, Ni4, Ni5, Ni6, Ni7, Ni8, Ni9, Ni10, Ni11 and Ni12 is less sure than the known error says. In our repeats of gradients over 0.3 × 10²¹ V/m² that passed our other checks, our DFT code's and VASP's sizes differed by over a quarter at 17 of 48 sites of Ni and 12 of 44 of Ir, against 4% of all others.", "Where the asymmetry is near 1, Vzz's sign and axis say little.", "The remaining notes are on the crystal's structure and ground state.", "The crystal lies 15 meV per atom above another structure of this formula, a measured one (COD 9007389) in space group R-3.", "The magnetic order is undecided, since the lowest states are too close to rank with confidence."]}, "run_times": {"this_property": ["Our DFT code, r²SCAN+U single point with electric field gradients (60 atoms, 112 k-points, spin-polarised): 52 min on 16 vCPUs (Intel Xeon)."]}}